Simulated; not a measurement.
{"formula": "Yb", "space_group": "Fm-3m", "property": "the elastic constants, and the bulk, shear and Young's moduli, in a hybrid", "method": {"name": "small strains in a hybrid, starting from the crystal as relaxed in PBE0", "program": "dft", "run_in": "PBE0", "in_general": "The crystal is strained slightly along each independent direction, in the hybrid that relaxed it and its own magnetic order. Each cell's atoms are relaxed on a coarse k-mesh, and r²SCAN's change of stress on a fine one corrects for that, except in a magnetic or correlated insulator, or where a strain nearly closes r²SCAN's gap. The moduli are Hill's means at 0 K. The DFT code relaxes the crystal and each strained cell's atoms, and gives the stresses. Our own scripts combine them and fit the constants."}, "caution": "Some of these results are doubtful; see the notes after them.", "structure": {"cell": {"a": 5.51}, "sites": [["Yb", "4a", 0, 0, 0]], "relaxed_in": "PBE0", "starting_structure": "a measured one from the Crystallography Open Database"}, "values": {"bulk_modulus_in_GPa": null, "shear_modulus_in_GPa": null, "Young's_modulus_in_GPa": null}, "notes_on_the_results": {"notes": ["There are no reliable elastic constants in PBE0. The stiffness against some strain depends too strongly on the k-mesh. With 1,331 k-points on the coarse mesh in place of 1,024, the bulk and shear moduli are 12.6 and 8.4 GPa.", "A linear fit to the stresses all the same gives, in GPa, C₁₁ = 15.0, C₁₂ = 11.8, C₄₄ = −2.9 (atoms relaxed under strains of about 2%). By those the crystal would be mechanically unstable. These numbers may be far off, and don't count as results."]}, "run_times": {"this_calculation": ["r²SCAN relaxation in a fixed cell for the elastic constants (1 atom, 21×21×21 k-mesh, 1 step): 22 s on 4 vCPUs (Intel Xeon).", "r²SCAN relaxation in a fixed cell for the elastic constants, 2 runs (1 atom, 21×21×21 k-mesh, 1 step): 7 to 17 s each on 16 vCPUs.", "PBE0 relaxation in a fixed cell for the elastic constants, 2 runs (1 atom, 1,024 k-points, 1 step): 42 to 52 s each on 16 vCPUs (Intel Xeon).", "r²SCAN single point for the elastic constants, 6 runs (1 atom): from 12 s (1,024 k-points) to 44 s (21×21×21 k-mesh) on 4 vCPUs (Intel Xeon), summing to 2.3 min.", "PBE0 single point for the elastic constants, 2 runs (1 atom, 11×11×11 k-mesh): 56 to 60 s each on 16 vCPUs (Intel Xeon).", "Together these used 73 vCPU-minutes."]}}